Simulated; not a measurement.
{"step": "Rh(Me-amd)(CO)2* → Rh(CH3NC(CH3)NCH2)(CO)2* + H*", "covered_by": "Zn*, 25 in the cell, or 15.9 a nm²", "abbreviations": {"Me-amd": "N,N'-dimethylacetamidinate, C4H9N2"}, "face": "Rh(111)", "about": "Part of a network of reactions for the thermal atomic layer deposition of Rh on itself. The slab was cut from the crystal at rev-vdW-DF2's lattice (a = 3.811 Å), and is 6.6 Å thick, with its lowest 50% of atoms held. In rev-vdW-DF2's tests of this slab with Cl, CO and an adatom, a finer k-mesh than the energies' moved an energy of adsorption by up to 0.01 eV (0.6%), a wider cell (where the site was the same) by 0.04 eV (2.1%), and more held layers by 0.06 eV (3.0%), where the percentages are of those energies' mean size. The clean slab has no moment in rev-vdW-DF2, but r²SCAN+rVV10 has a magnetic state that is 3 meV an atom lower, which isn't used.", "method": "Plane-wave PAW DFT in our DFT code. rev-vdW-DF2 made the structures and vibrations, from starts that learned potentials proposed, and r²SCAN+rVV10, optB88-vdW and RPBE are single points on those structures. optB88-vdW is close kin to rev-vdW-DF2, so their agreement shows little. RPBE has no dispersion, so it binds large fragments too weakly, to the slab and to each other. A star marks what is adsorbed. Energies are electronic, with no zero-point energy unless they say so. PET-MAD ran with D3 dispersion. The slab is Rh100, with its lowest 50 atoms held, in a cell of 1.57 nm² by 27.5 Å, with a dipole correction. Its k-mesh is 2×2 shifted for structures and 3×3 for energies, which are extrapolated from a Gaussian smearing of 0.2 eV. Each energy had a search for lower electronic states. rev-vdW-DF2's also tested for a magnet, and the other methods have spin only where it found one. In a bond or a structure the slab's atoms are marked (s) and the layer's (l), and z is from the slab's highest atom under the layer alone. Atoms count as bonded within 1.22 times the sum of their covalent radii plus 0.1 Å, and hollows of different stacking aren't told apart. Wavenumbers are with the slab held still, so by the reduced mass the stretch of a bond to one of its atoms is too low, by up to about half where that atom is much the lighter. The layer is held still too, so the stretch of a heavy atom's bond to one of its light atoms can be several times too low. The layer serves as the surface. Its atoms stay near their places in the lowest arrangement found in which all touch the slab, and none of the slab's moves by over about 1.8 Å. Each energy is taken against that layer alone. Whatever the equation names is added to the whole layer. Whether such a layer would form, or last at a process's temperature, isn't tested here. Each reactant and product is at its lowest found, in a cell of its own with the whole layer.", "the_layer_alone_in_rev-vdW-DF2": {"copies_by_their_bonds": {"Zn to 3 Rh": 25}, "contacts_of_bonding_length_between_copies": {"Zn–Zn": 75}}, "search": "The learned potential PET-MAD began 18 scans and 40 guesses with the bonds half made, and refined the lowest. DFT tried 2 of its lowest paths, and a lower one may exist. Moves between sites are taken to be faster than the step.", "known_errors": ["Against 15 barriers of small molecules on Ru, Rh, Ir and NiAl, derived from measurements (three are those of functionals that match molecular beams, one of them RPBE), the mean absolute error was 0.41 eV (46% of the mean size) in rev-vdW-DF2, 0.50 (55%) in r²SCAN+rVV10, 0.35 (39%) in optB88-vdW and 0.16 (18%) in RPBE. On average rev-vdW-DF2 put the 7 from the gas 0.56 eV (77%) too low, the 5 splittings on the surface 0.29 eV (31%) too low and the 3 recombinations 0.28 eV (22%) too high. In rev-vdW-DF2, 29 differences between them of over 0.2 eV (0.87 on average) were 58% off, and 86% had the right sign. So rev-vdW-DF2 missed our pass mark (0.2 eV and 25%, with differences under 50% off and 85% right in sign). RPBE met it. Trends between faces are barely tested. No measured case had a halogen, a precursor or a large ligand, or was on Mo or a silicide.", "In all 26 whole reactions that were checked against tabulated enthalpies (of metal halides, carbonyls and RuO₄), all four methods put the way from the gaseous precursor to the film too far uphill, by a mean 1.6 to 1.9 eV a molecule (47% to 57% of the mean size). Their spread doesn't show this error, and how it's shared among the steps is unknown.", "That check is of clean faces. Among spectators only two values were checked, water's binding among O on Ru and CO's barrier to burning among O on Rh (with 0.44 of a layer, against the measured 0.5), and the mean absolute error was 0.18 eV (20% of the mean size) in rev-vdW-DF2, 0.33 (37%) in r²SCAN+rVV10, 0.18 (21%) in optB88-vdW and 0.27 (30%) in RPBE. These are too few for a pass.", "A lower arrangement may exist. A fragment that is no step's reactant has seldom had such a start.", "Of 161 random states and tops on covered faces, a search twice as long from another seed found one lower by over 0.1 eV for 29 (18%), by 1.12 eV at most, and only a higher one for 25. It found one for 1 of the 2 that had none.", "In 14 random cases with no spin in the narrower cells, VASP's r²SCAN+rVV10 gave the saddles' heights over their two ends within 0.008 eV of this program's on average (1.0% of their mean size), and 0.04 eV at worst."], "outcome": "The top is a saddle that was converged on DFT's forces, with a negative curvature along its mode. DFT relaxations from its two sides gave the structures before and after it. Those could stop at 0.05 eV/Å, so either may be a shelf and no true minimum.", "top_above_the_reactants_eV": {"covered": {"r²SCAN+rVV10": 1.73, "optB88-vdW": 1.74, "RPBE": 2.06}, "clean": {"rev-vdW-DF2": 0.7, "r²SCAN+rVV10": 0.82, "optB88-vdW": 0.71, "RPBE": 0.42}}, "top_above_the_free_molecule_eV": {"covered": {"r²SCAN+rVV10": 0.0, "optB88-vdW": 0.3, "RPBE": 2.58, "signs": "too near zero to tell"}, "clean": {"rev-vdW-DF2": -2.86, "r²SCAN+rVV10": -3.4, "optB88-vdW": -2.8, "RPBE": -0.56}}, "rise_of_the_top_from_the_clean_face_eV": {"r²SCAN+rVV10": 3.41, "optB88-vdW": 3.1, "RPBE": 3.14, "signs": "agree"}, "rates": {"about": "By transition-state theory, at kT/h over the highest in free energy of the top and the two sides, with no tunnelling, diffusion or count of equivalent paths. Where two fragments meet, a constant is per site, and is to be multiplied by both coverages. The adsorbate's atoms vibrate harmonically on a rigid slab, with imaginary modes and those under 50 cm⁻¹ raised to that, which understates the entropy of what is loosely bound. They leave out the layer's own vibrations and the entropy of its arrangements. The products apart have no energy here, so no rise to them is counted.", "°C": [200, 300, 400], "forward": {"rev-vdW-DF2_zero_point_change_to_the_top_eV": -0.18, "rev-vdW-DF2_prefactor_over_the_top_at_300_°C_per_s": "4.0e+11", "log10_rate_constant_per_s": {"rev-vdW-DF2": [-4.6, 0.3], "r²SCAN+rVV10": [-4.9, -2.0, 0.0], "optB88-vdW": [-5.0, -2.1, 0.0], "RPBE": [-8.4, -4.9, -2.4], "range_without_RPBE": [0.4, 0.4, 0.3]}}, "from_the_gas": {"about": "Of an ideal gas that is trapped at every collision, and then either leaves or takes this step, on 15 sites a nm².", "collisions_per_site_and_s_at_10_Pa": [5200.0, 4700.0, 4300.0], "log10_chance_per_collision": {"rev-vdW-DF2": [-10.0, -9.5, -9.1], "r²SCAN+rVV10": [-6.0, -6.1, -6.2], "optB88-vdW": [-9.1, -8.7, -8.4], "RPBE": [-33.4, -28.8, -25.5], "range": [27.4, 22.7, 19.3], "range_without_RPBE": [4.0, 3.4, 2.9]}}}, "in_rev-vdW-DF2": {"apart": {"Rh(Me-amd)(CO)2*": "Rh to 3 Zn; N to 1 Zn"}, "along_the_path": {"before": {"eV_against_the_top_on_the_structures_mesh": -1.63, "parting_C13–H16_Å": 1.1, "bonded": "Rh to 2 Zn; N to 1 Zn"}, "top": {"eV_against_the_top_on_the_structures_mesh": 0.0, "parting_C13–H16_Å": 1.96, "bonded": "Rh to 2 Zn; N to 1 Zn; C to 1 Zn; H to 1 Zn"}, "after": {"eV_against_the_top_on_the_structures_mesh": -0.07, "parting_C13–H16_Å": 2.58, "bonded": "Rh to 2 Zn; N to 1 Zn; C to 1 Zn; H to 2 Zn"}}, "at_the_top": {"bonds_to_the_slab_Å": {"Rh1–Zn(l)": [2.76, 2.77], "N6–Zn(l)": [2.04], "C7–Zn(l)": [2.21], "H16–Zn(l)": [1.69]}, "own_bonds_Å": {"Rh1–N6": 2.11, "C2–N6": 1.47, "N6–C7": 1.5, "C7–C8": 1.52, "Rh1–N12": 2.06, "C7–N12": 1.43, "N12–C13": 1.3, "Rh1–C17": 1.9, "C17–O18": 1.16, "Rh1–C19": 1.88, "C19–O20": 1.16}, "bader_charge_e": -0.84, "bader_charges_e": {"Rh1": 0.51, "C2": 0.31, "N6": -1.0, "C7": 0.42, "C8": 0.02, "N12": -1.16, "C13": 0.55, "C17": 0.94, "O18": -1.12, "C19": 0.94, "O20": -1.11}, "work_function_eV": {"the_layer_alone": 4.65, "with_it": 4.25}, "wavenumbers_cm-1": "565i 32 46 55 69 76 82 91 105 146 180 192 240 250 263 287 319 333 338 365 374 425 450 464 478 517 537 550 566 619 697 725 841 859 1005 1026 1073 1094 1119 1140 1199 1232 1346 1390 1409 1417 1424 1443 1444 1521 1962 1999 2898 2910 2965 2992 2997 3013 3017 3127", "structure_Å": "Rh1 0.00 0.00 4.53; C2 2.48 -1.67 5.09; H3 2.33 -1.38 6.14; H4 1.93 -2.61 4.91; H5 3.55 -1.87 4.92; N6 1.97 -0.65 4.16; C7 2.56 0.72 4.31; C8 3.80 0.85 5.19; H9 4.61 0.20 4.84; H10 3.57 0.61 6.24; H11 4.18 1.88 5.14; N12 1.44 1.46 4.79; C13 1.42 2.71 5.13; H14 0.50 3.14 5.53; H15 2.35 3.29 5.21; H16 0.78 3.53 3.46; C17 -0.73 -1.63 5.16; O18 -1.17 -2.60 5.61; C19 -1.53 0.93 5.11; O20 -2.36 1.53 5.64; Zn(l) -0.95 -1.11 2.17; Zn(l) 0.34 1.23 2.09; Zn(l) 1.83 -1.18 2.19; Zn(l) 3.12 1.28 2.26; Zn(l) 1.79 3.66 2.11"}}, "notes": ["In RPBE the reactant lies above the free molecule at this structure, so barriers and rates from that state mean little there."], "notes_on_the_results": {"doubts": ["Rh(Me-amd)(CO)2* on the clean face has a ligand that touches its Rh only by another atom than the usual C, which is 2.60 Å away."]}, "run_times": ["a search for a fragment's layers with the learned potential PET-MAD (133 atoms): 1,267 s on 16 vCPUs (AMD EPYC).", "anneals by molecular dynamics, and relaxations with a learned potential, and not DFT (125 atoms): 46 s on one shared H100.", "relaxations with a learned potential, and not DFT (125 atoms): 1 s on one shared H100.", "rev-vdW-DF2 relaxation of a slab in our DFT code, 2 runs (125 atoms): 81 to 326 s each on 16 vCPUs (AMD EPYC, Intel Xeon).", "rev-vdW-DF2 single point on a slab in our DFT code, with a search for lower electronic states, 2 runs (125 atoms): 76 to 1,371 s each on 16 vCPUs (AMD EPYC, Intel Xeon).", "a search for a fragment's poses with the learned potential PET-MAD (145 atoms): 3,862 s on 16 vCPUs (Intel Xeon).", "a search for a step's saddles with the learned potential PET-MAD (145 atoms): 2,724 s on 16 vCPUs (Intel Xeon).", "rev-vdW-DF2 search for a saddle and its ends in our DFT code, with the learned potential PET-MAD choosing the steps (145 atoms): 37,388 s on 16 vCPUs (Intel Xeon).", "a run of our DFT code that needed more memory, 2 runs (125 to 145 atoms): 291 to 767 s each on 16 vCPUs (AMD EPYC, Intel Xeon).", "rev-vdW-DF2 single point on a slab in our DFT code, with a search for lower electronic states, 2 runs (125 to 145 atoms): 604 to 651 s each on 32 vCPUs (AMD EPYC).", "r²SCAN+rVV10 single point on a slab in our DFT code, with a search for lower electronic states, 2 runs (125 to 145 atoms): 414 to 526 s each on 16 vCPUs (AMD EPYC).", "optB88-vdW single point on a slab in our DFT code, with a search for lower electronic states, 2 runs (125 to 145 atoms): 171 to 270 s each on 16 vCPUs (Intel Xeon).", "RPBE single point on a slab in our DFT code, with a search for lower electronic states, 2 runs (125 to 145 atoms): 95 to 164 s each on 16 vCPUs (AMD EPYC, Intel Xeon).", "rev-vdW-DF2 force constants of an adsorbate by finite differences in our DFT code, 4 runs (145 atoms): 1,416 to 4,576 s each on 16 vCPUs (AMD EPYC, Intel Xeon)."]}